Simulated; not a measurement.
{"formula": "BaNb2V2O11", "space_group": "R-3m", "property": "large polarons", "method": {"name": "r²SCAN, by Fröhlich's model and Feynman's solution of it, from the band masses, the Born charges and the vibrations at Γ", "program": "dft", "known_error": "In our tests on six simple semiconductors and halides, the electrons' coupling lay within 20% of the value that follows from measurements in five (listed by Devreese, arXiv:cond-mat/0004497) and was half of it in CuCl (whose measured phonon we took from memory), and holes, edges of d or f bands and compounds of Pb, Bi or Po weren't tested."}, "notes": ["Masses are in electron masses, at the polar phonons' energy from each band edge, and α is the Fröhlich coupling. The model leaves out short-range forces, which can trap a carrier whatever its α.", "Here k is in the reciprocal vectors of the cell that is given.", "The remaining notes are on the crystal's structure and ground state.", "In our tests on thirteen oxides of pentavalent V, the gap in r²SCAN was from 13% narrower than the measured one to 30% wider, and more often wider."], "caution": "Some of these results are doubtful; see the notes after them.", "structure": {"cell": {"a": 5.556, "c": 28.258}, "sites": [["Ba", "3a", 0, 0, 0], ["Nb", "6c", 0, 0, 0.1306], ["V", "6c", 0, 0, 0.3982], ["O", "6c", 0, 0, 0.3402], ["O", "9d", 0.5, 0, 0.5], ["O", "18h", 0.1616, 0.8384, 0.0831]], "relaxed_in": "r²SCAN", "starting_structure": "a calculated one from the Materials Project"}, "values": {"electron_frohlich_coupling": null, "electron_polaron_binding_meV": null, "electron_polaron_mass_m_e": null, "hole_frohlich_coupling": null, "hole_polaron_binding_meV": null, "hole_polaron_mass_m_e": null, "mean_longitudinal_polar_phonon_meV": null}, "ground_state": {"method": "r²SCAN", "program": "dft", "energy_above_hull_meV_per_atom": 0, "magnetic_order": "none"}, "notes_on_the_results": {"notes": ["A vibration at Γ is imaginary, at 40i cm⁻¹, so the crystal would distort. That vibration's kinetic energy is 61% O and 33% Ba.", "ε∞ is 4.43. What follows is for the undistorted crystal, and leaves out any vibration that stays imaginary with the long wave's own field. By the others, 1/ε∞ − 1/ε₀, as a mean over directions, is 0.216. The longitudinal polar modes that screen most lie between 28 and 121 meV. One mean stands for them only roughly. Of all this, only ε∞ counts as a value.", "Electrons, at Γ: the conductivity mass is 1.0, and α uses ⟨√m⟩² = 1.1, over 2 bands. Summed over the polar modes, α is 3.43, and with a mean phonon of 65 meV the length √(ħ/2mω) is 7.5 Å. The polaron is bound by 233 meV, and its mass is 2.4. The bands' mixing, which is left out, would make the polaron heavier. By direction and band, the masses run from about 0.48 to 2.5 or more, so one mass stands for them only roughly. None of these numbers for the electrons counts as a value, since the crystal would distort.", "Holes, at the zone-boundary point k = (0, 0, 1.5): the conductivity mass is 2.1, and α uses ⟨√m⟩² = 2.7. Summed over the polar modes, α is 5.55, and with a mean phonon of 63 meV the length √(ħ/2mω) is 4.8 Å. The polaron is bound by 387 meV, and its mass is 40. With the band's anisotropy, the coupling is taken to add to the polaron's mass as α = 7.32 would in a round band. By direction and band, the masses run from about 1.4 to 14 or more, so one mass stands for them only roughly. The polaron's binding and mass are unsure, since so strongly coupled a carrier may well trap itself and hop, which a large polaron's model doesn't describe. Another valley at the zone-boundary point k = (0, 0.5, 1), 0.12 eV further from the gap, is left out. None of these numbers for the holes counts as a value, since the crystal would distort."]}, "run_times": {"this_property": ["r²SCAN DFPT Γ-point phonons, permittivity and Born charges with their ground state (16 atoms, 64 k-points, 64-point k-mesh for the density and further k-points of its own for the field's response): 32 s on 16 vCPUs (AMD EPYC).", "r²SCAN single point with band energies, 2 runs (16 atoms, 32 k-points, bands at 56 k-points): 5 to 8 s each on 16 vCPUs (AMD EPYC).", "r²SCAN single point with band energies, 3 runs (16 atoms, 32 k-points, bands at 5 k-points): 7 to 8 s each on 4 vCPUs (AMD EPYC), summing to 22 s.", "Together these used 13 vCPU-minutes."]}}